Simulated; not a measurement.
{"formula": "C12H18Fe3N4O18", "space_group": "P-1", "property": "magnetic ordering temperature, exchange couplings and magnons", "method": {"name": "r²SCAN+U+rVV10 (U = 2.5 eV on Fe) fit to collinear orders' energies, with a classical Monte Carlo", "program": "The DFT code and UppASD 6.0.2", "known_error": "On oxides and fluorides with a U it was mostly too low, and came within a quarter of the measured ordering temperature for 7 of 9 in our first test but only 1 of 11 in a second, where it gave 0.1 to 2 times the measured one, and it was far too high for a ferromagnetic iodide."}, "notes": ["These values belong to the calculated collinear order, which may well not be the real one, and another order would have others.", "The couplings are from the energies of collinear orders, with the relaxed crystal held. 20 runs were made, in cells of up to 110 atoms. The k-meshes have 12 to 36 points.", "The Curie–Weiss temperature is much rougher than an ordering temperature, and can have the wrong sign where couplings compete.", "A coupling's neighbours are the number of such pairs that an atom of its first site has, on average.", "With the same couplings, quantum spins S would have mean-field and Curie–Weiss temperatures (S + 1)/S times as large as these classical ones.", "With a U the couplings and magnons may still be too strong. Classical spins order too low, which can hide that in the temperature.", "An element's sites are numbered as they come in the structure.", "The remaining notes are on the crystal's structure and ground state.", "In our tests on oxides, the gap in r²SCAN with a U missed measured ones by 0.5 eV on average, and was about as often too wide as too narrow.", "r²SCAN+U+rVV10 can choose the wrong magnetic order, or give one to a crystal that really has none."], "caution": "Some of these results are doubtful; see the notes after them.", "values": {"curie_temperature_K": null, "mean_field_temperature_K": null, "curie_weiss_temperature_K": -7.4, "model_keeps_the_order": null, "magnon_bandwidth_meV": null, "mean_spins_with_what_they_induce_μB": {"Fe1": 4.0, "Fe2": 4.0}, "chief_couplings": [{"pair": "Fe1–Fe2", "distance_Å": 3.69, "neighbours": 2, "spins": "opposed", "J_meV": -0.96}, {"pair": "Fe1–Fe2", "distance_Å": 6.35, "neighbours": 2, "spins": "opposed", "J_meV": -0.66}, {"pair": "Fe2–Fe2", "distance_Å": 4.88, "neighbours": 1, "spins": "parallel", "J_meV": 0.52}, {"pair": "Fe2–Fe2", "distance_Å": 7.27, "neighbours": 2, "spins": "parallel", "J_meV": -0.28}, {"pair": "Fe1–Fe1", "distance_Å": 7.27, "neighbours": 2, "spins": "parallel", "J_meV": 0.41}]}, "structure": {"cell": {"a": 7.266, "b": 8.846, "c": 9.176, "alpha": 109.98, "beta": 109.73, "gamma": 97.98}, "sites": [["N", "2i", 0.1012, 0.1803, 0.2606], ["N", "2i", 0.1079, 0.2705, 0.5383], ["H", "2i", 0.2534, 0.6933, 0.2465], ["H", "2i", 0.3001, 0.8363, 0.4218], ["H", "2i", 0.2968, 0.8629, 0.9569], ["H", "2i", 0.3238, 0.5952, 0.4803], ["H", "2i", 0.3745, 0.9787, 0.1552], ["H", "2i", 0.3742, 0.8261, 0.681], ["H", "2i", 0.3297, -0.0147, 0.6646], ["H", "2i", 0.4776, 0.2646, 0.9767], ["H", "2i", 0.4727, 0.6406, 0.126], ["Fe", "1a", 0, 0, 0], ["Fe", "2i", 0.103, 0.2453, 0.7669], ["C", "2i", 0.0499, 0.1481, 0.3788], ["C", "2i", 0.196, 0.3374, 0.2973], ["C", "2i", 0.2009, 0.427, 0.5715], ["C", "2i", 0.2278, 0.3685, 0.1546], ["C", "2i", 0.2403, 0.556, 0.7453], ["C", "2i", 0.2501, 0.4686, 0.4541], ["O", "2i", 0.0621, 0.9951, 0.6619], ["O", "2i", 0.1336, 0.2477, 0.0078], ["O", "2i", 0.1819, 0.5036, 0.8383], ["O", "2i", 0.2155, 0.7931, 0.2989], ["O", "2i", 0.2828, 0.9603, 0.0399], ["O", "2i", 0.3269, 0.7074, 0.788], ["O", "2i", 0.3385, 0.508, 0.1898], ["O", "2i", 0.4147, 0.9117, 0.6432], ["O", "2i", 0.429, 0.265, 0.8646]], "relaxed_in": "r²SCAN+U+rVV10 (U = 2.5 eV on Fe)", "starting_structure": "a measured one from the Crystallography Open Database"}, "ground_state": {"method": "r²SCAN+U+rVV10", "program": "dft", "energy_above_hull_meV_per_atom": 109, "magnetic_order": "ferrimagnetic", "kind_of_order_is_decided_in_this_method": false}, "notes_on_the_results": {"notes": ["They are fitted to E = −Σ J e·e over pairs of unit vectors, so a positive J favours parallel spins. There are 10 couplings, out to 7.4 Å, which take in those of longer bonds. Of the couplings, 5 are too small to tell from none, and taken as none. The fit misses the energies by 0.09 meV per spin, where those energies span 2.3 meV per spin. With only 7 of the couplings it misses by 0.15, so the others may be standing in for something else, and the results are rough.", "All of one atom's couplings add up to: Fe1 +4.06, Fe2 +1.59 meV. In such a sum each counts as positive where it favours this order. In the model, parallel spins lie 2.2 meV per spin above this order, with the structure held.", "Cooled in UppASD, the model ends in a spiral or canted state, 0.11 meV per spin below this order. That gain is 8.3% of the cooled state's energy. In that state the Fe2–Fe2 pairs at 7.27 Å that are parallel in this order have a mean cosine of −0.72, and the Fe1–Fe1 pairs at 7.27 Å that are parallel in this order have a mean cosine of −0.32. The gain is under twice what the fit misses its own energies by, so it doesn't show which state is really lower.", "In a classical Monte Carlo (UppASD) the cooled state orders at 2.5 K, against 11 K in mean field. Since that state isn't the collinear order that was calculated, neither of its temperatures is given as a value. In one direction its order has next to no stiffness, since its layers or chains are hardly coupled or since couplings cancel, and a lone layer or chain of such spins never quite orders. So the Monte Carlo's figure is only an estimate: the temperature at which the order spreads across the finite sample that was simulated, or across one of its layers. Whether and where the real crystal orders would depend on its anisotropy and on quantum fluctuations, which are left out. In a ferrimagnet the Curie–Weiss temperature describes only the susceptibility far above the transition, and says little about the transition itself.", "The remaining notes are on the crystal's structure and ground state.", "Its volume ends 5% smaller than in the measured structure from which it began. The calculation leaves out thermal and zero-point expansion.", "The magnetic order is undecided, since the lowest states are too close to rank with confidence."]}, "run_times": {"this_property": ["r²SCAN+U+rVV10 single point, 20 runs (spin-polarised): from 29 s (55 atoms, 36 k-points) to 2.1 min (110 atoms, 12 k-points) on 16 vCPUs (AMD EPYC), summing to 17 min.", "UppASD, classical Heisenberg Monte Carlo temperature scan with the model's ground state (3 spins and 8 couplings per cell, supercells of some thousands of spins): 52 s on 16 vCPUs (Intel Xeon).", "Together these used 4.7 vCPU-hours."]}}